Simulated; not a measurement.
{"formula": "SrCuPaS4", "space_group": "P2_1/m", "property": "refractive index and optical absorption", "method": {"name": "r²SCAN by independent particles, moved to HSE06's gap, without excitons, local fields, phonons or spin–orbit coupling", "program": "dft", "known_error": "In our tests on 54 crystals with direct gaps over 1.2 eV, it missed the refractive index measured below the gap by 3% on average, while Abbe numbers were about a quarter too high, and absorption near the edge was often only half the measured."}, "notes": ["If p, d or f levels of Pa form a band edge, spin–orbit coupling mixes them, which can brighten a weak or forbidden transition, though not one that parity forbids, and can shrink the spread between polarisations. r²SCAN misplaces the f levels of Pa, so the transitions from or to them are unreliable.", "The onsets share the error of HSE06's gap. In our three tests on gaps that end in an empty f level, HSE06 without spin–orbit coupling lay 0 to 1.1 eV above the measured optical gap.", "Coordinates of k are in the reciprocal axes of the conventional cell.", "The remaining notes are on the crystal's structure and ground state.", "Few compounds of Pa have been made, so a missing competing phase is likelier than usual.", "r²SCAN puts Cu's and Ag's filled d levels too high, so such a compound's gap is typically 0.6 to 1.1 eV too narrow, and can close.", "With spin–orbit coupling a gap in r²SCAN is usually too narrow, so it needn't be nearer the real one than the gap without."], "caution": "Some of these results are doubtful; see the notes after them.", "values": {"refractive_index_at_long_wavelengths": 3.0, "electronic_permittivity": 9.0, "refractive_index_at_589_nm": 3.1, "refractive_index_at_589_nm_by_polarisation": {"along b": 2.86, "nearly perpendicular to the bc plane": 3.27, "at 9° from c": 3.33}, "birefringence_at_long_wavelengths": 0.43, "birefringence_at_589_nm": 0.476, "abbe_number": null, "onset_of_direct_absorption_at_1_per_μm_eV": 1.39, "onset_above_band_gap_eV": 0.08, "onset_of_direct_absorption_at_10_per_μm_eV": 1.59, "direct_absorption_at_589_nm_per_μm": 26, "efficiency_of_an_ideal_solar_cell_0.5_μm_thick_by_direct_absorption_percent": 31.0}, "structure": {"cell": {"a": 6.284, "b": 6.403, "c": 8.087, "beta": 107.93}, "sites": [["Sr", "2e", 0.2426, 0.25, 0.0552], ["Cu", "2e", 0.7698, 0.25, 0.6745], ["Pa", "2e", 0.2351, 0.25, 0.5585], ["S", "2e", 0.5427, 0.25, 0.4016], ["S", "2e", 0.5655, 0.25, 0.8593], ["S", "4f", 0.0225, 0.513, 0.7203]], "relaxed_in": "r²SCAN", "starting_structure": "a calculated one from the Alexandria database"}, "ground_state": {"method": "r²SCAN", "program": "dft", "energy_above_hull_meV_per_atom": 22, "magnetic_order": "none"}, "notes_on_the_results": {"notes": ["Every transition is moved up by 0.59 eV, which makes the least direct gap 1.37 eV, as in HSE06. The band gap in HSE06 is 1.31 eV, and without phonons nothing is absorbed between the two.", "The transition across r²SCAN's least direct gap, at a point near k = (0.31, 0, −0.18), is weak: its Kane energy 2|p|²/m is 0.03 eV, as a mean over polarisations. No transition at that point up to 3.0 eV higher has a mean Kane energy of 1 eV.", "Some polarisation reaches 1 per μm at 1.37 eV, and at 1.78 eV all of them do, a spread of 0.41 eV. The first polarisation lies along b and the last nearly perpendicular to the ab plane, 90° apart.", "Up to 8 eV, the mean ε₂, smoothed by 0.1 eV, has peaks of 6.9 at 1.8 eV, 7.3 at 2.9 eV and 5.6 at 5.2 eV.", "Light of 589 nm lies above the direct gap, so the index there is the real part of a complex one, which we haven't tested and which can change fast with the wavelength. The mean index doesn't rise from 656 nm to 486, where it is 3.22 and 3.03, so it has no Abbe number.", "Sunlight (AM1.5G) offers 35.6 mA/cm² above the band gap of 1.31 eV, of which a film 500 nm thick on a mirror, with no reflection at its front, absorbs 33.3 by direct transitions. With only the radiative loss of a perfect absorber with that gap, a film's efficiency would be 31.0%.", "Spin–orbit coupling, which is left out, narrows the least direct gap by 0.09 eV, and may move the onsets by as much."]}, "run_times": {"this_property": ["HSE06 single point with band energies (14 atoms, 60 k-points, bands at 10 k-points): 6.3 min on 16 vCPUs (Intel Xeon).", "r²SCAN single point with independent-particle optics (14 atoms, 120 k-points, 60-point k-mesh for the optics, 159 bands, k·p interpolation between the k-points): 2.1 min on 4 vCPUs (Intel Xeon).", "r²SCAN single point with independent-particle optics (14 atoms, 120 k-points, 1 k-point for the optics, 55 empty bands): 41 s on 4 vCPUs (Intel Xeon).", "Together these used 1.9 vCPU-hours."]}}